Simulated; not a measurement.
{"formula": "Zr2CoZn", "space_group": "P4/mmm", "property": "plasma frequency and Fermi velocity", "method": {"name": "r²SCAN", "program": "The DFT code and BoltzTraP2 26.3.1", "known_error": "In our tests on 28 metals, its plasma frequencies missed the measured ones by 13% in the median and were mostly too high, most of all in the magnets Fe and FeSn, at 1.7 and 2.6 times the measured."}, "notes": ["BoltzTraP2 interpolated the bands from 12996 irreducible k-points. The sums over the Fermi surface are at 300 K, without spin–orbit coupling. The plasma frequency is Drude's, unscreened. All electrons are taken to have one mean free path λ, which isn't calculated. Correlations that make electrons heavier are left out.", "These are the figures of the magnetic order that is given, and can change much with that order.", "The remaining notes are on the crystal's structure and ground state.", "r²SCAN puts the magnetic metals Cr, Fe and Co too low in energy beside many of their compounds, so one that has been made can seem unstable, most of all where that element is among its competing phases.", "r²SCAN can give a metal moments that are too large, or that the real one lacks, and can choose the wrong order."], "values": {"plasma_frequency_eV": 2.79, "rms_fermi_velocity_1e5_m_per_s": 3.37, "resistivity_times_mean_free_path_1e-16_ohm_m2": 22.8, "lowest_plasma_frequency_eV": 2.25, "highest_plasma_frequency_eV": 3.03, "resistivity_times_mean_free_path_along_best_axis_1e-16_ohm_m2": 19.7, "resistivity_times_mean_free_path_along_worst_axis_1e-16_ohm_m2": 33.7}, "structure": {"cell": {"a": 3.247, "c": 6.634}, "sites": [["Zr", "2g", 0, 0, 0.2401], ["Co", "1c", 0.5, 0.5, 0], ["Zn", "1d", 0.5, 0.5, 0.5]], "relaxed_in": "r²SCAN", "starting_structure": "a calculated one from the Alexandria database"}, "ground_state": {"method": "r²SCAN", "program": "dft", "energy_above_hull_meV_per_atom": 18, "magnetic_order": "antiferromagnetic"}, "notes_on_the_results": {"notes": ["The plasma frequency is 3.03 eV in the ab plane and 2.25 along c, with a root mean square of 2.79. On their own k-mesh, these sums have 0.46 states per eV and atom at the Fermi level.", "The resistivity times λ is 19.7 × 10⁻¹⁶ Ω m² in the ab plane and 33.7 along c, with a harmonic mean of 22.8."]}, "run_times": {"this_property": ["r²SCAN single point with band energies, 34 runs (8 atoms, 1,536 k-points, spin-polarised): from 22 s (bands at 70 k-points) to 50 s (bands at 928 k-points) on 16 vCPUs, summing to 20 min.", "BoltzTraP2, band interpolation and Boltzmann transport, 5 runs (8 atoms, 12 bands): from 4 s (70 irreducible k-points) to 42 s (2,400 irreducible k-points) on 4 vCPUs (Intel Xeon), summing to 64 s.", "BoltzTraP2, band interpolation and Boltzmann transport, 2 runs (8 atoms, 12 bands): 3.5 min (6,322 irreducible k-points) and 16 min (12,996 irreducible k-points) on 32 vCPUs.", "Together these used 16 vCPU-hours."]}}